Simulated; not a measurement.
{"formula": "Pb2GeS4", "space_group": "P2_1/c", "property": "effective masses", "method": {"name": "r²SCAN+rVV10 without spin–orbit coupling or phonons, as the bare bands' conductivity masses, averaged over each edge's carriers at 300 K", "program": "The DFT code and BoltzTraP2 26.3.1", "known_error": "Without spin–orbit coupling, masses in compounds of Tl, Pb, Bi, Po or At can be far off, and in our tests on two lead chalcogenides were about four times the measured ones or more."}, "notes": ["A carrier's mass is the harmonic mean over directions.", "The distance to the next band is the least at one k-point, among the states within 0.1 eV of the edge.", "Spin–orbit coupling on its heavy atoms can change the masses markedly.", "Coordinates of k are in the reciprocal axes of the conventional cell.", "The remaining notes are on the crystal's structure and ground state.", "The gap in r²SCAN+rVV10 is typically 20 to 30% too narrow, by our tests.", "With spin–orbit coupling a gap in r²SCAN+rVV10 is usually too narrow, so it needn't be nearer the real one than the gap without."], "caution": "The crystal's structure or ground state is in some doubt; see the notes after the results.", "values": {"electron_mass_mₑ": 0.74, "electron_masses_by_direction_mₑ": {"at 5° from the normal to the ab plane": 0.4, "at 5° from a": 1.2, "along b": 1.4}, "electron_density_of_states_mass_mₑ": 1.7, "effective_density_of_conduction_states_at_300_K_per_cm3": 5.4e+19, "conduction_bottom_at": "near k = (0.14, 0.02, −0.13)", "distance_to_the_next_conduction_band_eV": 0.0, "hole_mass_mₑ": 0.99, "hole_masses_by_direction_mₑ": {"at 3° from [10−1]": 0.58, "along b": 1.0, "at 22° from [101]": 2.8}, "hole_density_of_states_mass_mₑ": 1.1, "effective_density_of_valence_states_at_300_K_per_cm3": 2.9e+19, "valence_top_at": "zone-boundary point k = (0.5, 0, 0)", "distance_to_the_next_valence_band_eV": 0.14}, "structure": {"cell": {"a": 7.966, "b": 9.04, "c": 10.878, "beta": 114.25}, "sites": [["Pb", "4e", 0.0387, 0.1768, 0.3406], ["Pb", "4e", 0.407, 0.0611, 0.1523], ["Ge", "4e", 0.286, 0.6892, 0.9941], ["S", "4e", 0.0811, 0.632, 0.4422], ["S", "4e", 0.2301, 0.5891, 0.7961], ["S", "4e", 0.2481, 0.5157, 0.1258], ["S", "4e", 0.4433, 0.2022, 0.8993]], "relaxed_in": "r²SCAN+rVV10", "starting_structure": "a measured one from the Crystallography Open Database"}, "ground_state": {"method": "r²SCAN+rVV10", "program": "dft", "energy_above_hull_meV_per_atom": 0, "magnetic_order": "none"}, "notes_on_the_results": {"notes": ["The remaining notes are on the crystal's structure and ground state.", "The ground state's band edges weren't searched for again with spin–orbit coupling, so its gap with that may be too wide."]}, "run_times": {"this_property": ["r²SCAN+rVV10 single point with band energies, 7 runs (28 atoms, 16 k-points): from 10 s (bands at 1 k-point) to 92 s (bands at 320 k-points) on 16 vCPUs (AMD EPYC), summing to 5.5 min.", "BoltzTraP2, band interpolation and Boltzmann transport (28 atoms, 10 bands, 679 irreducible k-points): 13 s on 4 vCPUs (AMD EPYC).", "Together these used 90 vCPU-minutes."]}}